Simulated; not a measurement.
{"formula": "Ba2GaAsTe5", "space_group": "Cmc2_1", "property": "effective masses", "method": {"name": "r²SCAN+rVV10 without spin–orbit coupling or phonons, as the bare bands' conductivity masses, averaged over each edge's carriers at 300 K", "program": "The DFT code and BoltzTraP2 26.3.1", "known_error": "In our tests against HSE06 with spin–orbit coupling, r²SCAN's mean masses were 8% off for the electrons of 12 semiconductors and 13% off for the holes of nine, which were mostly too light."}, "notes": ["A carrier's mass is the harmonic mean over directions.", "The distance to the next band is the least at one k-point, among the states within 0.1 eV of the edge.", "Spin–orbit coupling on its heavy atoms can change the masses markedly.", "Coordinates of k are in the reciprocal axes of the conventional cell.", "The remaining notes are on the crystal's structure and ground state.", "Without spin–orbit coupling, a narrow gap in r²SCAN+rVV10 of a compound of Sb, Te, Hg or Tl can be too wide as well as too narrow."], "caution": "The crystal's structure or ground state is in some doubt; see the notes after the results.", "values": {"electron_mass_mₑ": 0.25, "electron_masses_by_direction_mₑ": {"along a": 0.14, "along c": 0.31, "along b": 0.67}, "electron_density_of_states_mass_mₑ": 0.27, "effective_density_of_conduction_states_at_300_K_per_cm3": 3.6e+18, "conduction_bottom_at": "Γ", "distance_to_the_next_conduction_band_eV": 0.19, "hole_mass_mₑ": 0.54, "hole_masses_by_direction_mₑ": {"along a": 0.35, "along c": 0.38, "along b": 48}, "hole_density_of_states_mass_mₑ": 1.7, "effective_density_of_valence_states_at_300_K_per_cm3": 5.7e+19, "valence_top_at": "near k = (0.27, 0, 0)", "distance_to_the_next_valence_band_eV": 0.24}, "structure": {"cell": {"a": 4.42, "b": 20.25, "c": 13.704}, "sites": [["Ba", "4a", 0, 0.1122, 0], ["Ba", "4a", 0, 0.1303, 0.3834], ["Ga", "4a", 0, 0.4325, 0.2433], ["As", "4a", 0, 0.2169, 0.6654], ["Te", "4a", 0, 0.0493, 0.6345], ["Te", "4a", 0, 0.2809, 0.0311], ["Te", "4a", 0, 0.3096, 0.3131], ["Te", "4a", 0, 0.3475, 0.6898], ["Te", "4a", 0, 0.5014, 0.4031]], "relaxed_in": "r²SCAN+rVV10", "starting_structure": "a calculated one from the Alexandria database"}, "ground_state": {"method": "r²SCAN+rVV10", "program": "dft", "energy_above_hull_meV_per_atom": 42, "magnetic_order": "none"}, "notes_on_the_results": {"notes": ["The remaining notes are on the crystal's structure and ground state.", "The crystal lies 42 meV per atom above another structure of this formula, one built by analogy with a form of Ba₂GaAsSe₅, in space group Pnma."]}, "run_times": {"this_property": ["r²SCAN+rVV10 single point with band energies, 7 runs (18 atoms, 81 k-points): from 17 s (bands at 26 k-points) to 2.7 min (bands at 320 k-points) on 16 vCPUs, summing to 10 min.", "BoltzTraP2, band interpolation and Boltzmann transport (18 atoms, 8 bands, 647 irreducible k-points): 12 s on 4 vCPUs (AMD EPYC).", "Together these used 2.7 vCPU-hours."]}}